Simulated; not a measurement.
{"formula": "Y2S3", "space_group": "Pnma", "property": "point defect", "of": {"defect": "O on S's site", "site": ["S", "4c", 0.273, 0.25, 0.1949]}, "method": {"name": "DD-RSH-CAM supercell at one k-point, with the atoms held where r²SCAN left them after a search in PBEsol, and corrected for its size", "program": "VASP 6.6.1, with our DFT code for the band gap and the permittivities, and pydefect 0.10.1 for the correction"}, "notes": ["An electron that might trap itself beside it wasn't sought. Only the nearest neighbours are listed, so longer bonds may be left out.", "The remaining notes are on the crystal's structure and ground state.", "A real form can lie above another if it is made at high pressure or temperature. DFT can also misrank two forms, as r²SCAN puts rutile above anatase, and hcp Co above bcc."], "caution": "Some of these results are doubtful; see the notes after them.", "structure": {"cell": {"a": 10.638, "b": 3.872, "c": 10.512}, "sites": [["Y", "4c", 0.0099, 0.25, 0.1869], ["Y", "4c", 0.1916, 0.25, 0.5046], ["S", "4c", 0.1188, 0.25, 0.9445], ["S", "4c", 0.273, 0.25, 0.1949], ["S", "4c", 0.4535, 0.25, 0.8729]], "relaxed_in": "r²SCAN", "starting_structure": "a calculated one from the Materials Project"}, "values": {"host_band_gap_eV": 1.66, "stable_charges": null, "transition_levels": [{"charges": "+2/0", "above_valence_band_eV": null, "below_conduction_band_eV": null}]}, "ground_state": {"method": "r²SCAN", "program": "our DFT code", "energy_above_hull_meV_per_atom": 17, "magnetic_order": "none"}, "notes_on_the_results": {"notes": ["Charges from +2 to −2 were calculated, in a supercell of 60 atoms whose images lie 10.5 Å apart. There, at one mean-value k-point, away from Γ, VASP relaxed 19 defect structures with PBEsol, and then, with r²SCAN, the best at each charge that the defect held. A relaxation stops, often at its first step in the second functional, once it is predicted to gain under 4 meV more in the first or 8 meV in the second, and that gain is counted. One that runs out of steps may have up to 50 meV left. The size correction (after Kumagai and Oba) uses a static permittivity of 16.5 to 18.2 by axis. Of three sites it is on the one that is lowest at a charge of 0, by 0.03 and 0.45 eV in PBEsol. Its other charges were started only there, and on another site its levels may differ.", "VASP then ran DD-RSH-CAM on two of the defect's structures and on the perfect cell, with the atoms held. Those are the states that were stable in r²SCAN or might become so, and the hybrid hasn't tested any other charge. The valence-band top is the perfect cell's highest level, moved by r²SCAN's step from its k-point to the true top, and the gap of 1.7 eV is DD-RSH-CAM's by our DFT code. DD-RSH-CAM's share of exact exchange falls from 100% at short range to 14% at long range, which is the inverse of the crystal's electronic permittivity, and is half way between at 0.4 Å.", "As the Fermi level rises through the gap, the defect's charge seems to go from +2 to 0. (+2/0) isn't settled: at a charge of +1, its electron might trap itself in so polar a crystal, and no distortion that would trap it was calculated. Whatever that state's energy, the charges +2 and 0 cross 0.23 eV above the valence-band top and 1.43 eV below the conduction-band bottom. The charge of 0 may not be stable at all, since the state at a charge of +1 may lie lower. No negative state was found to be stable in the gap.", "Counting from the valence-band top, the study from r²SCAN's energies, in HSE06's gap of 1.5 eV, has no level in the gap.", "At a charge of 0, it has 3 Y at 2.21 Å and 1 S at 3.02 Å, where S had 5 Y at 2.80 to 3.37 Å and 1 S at 3.10 Å (of which 2 Y are now 3.81 to 4.18 Å away), and lies 0.8 Å off the site. At a charge of +2, it has 1 S at 1.74 Å and 3 Y at 2.30 to 2.64 Å, where S had 5 Y at 2.80 to 3.37 Å and 1 S at 3.10 Å (of which 2 Y are now 4.32 to 4.53 Å away), and lies 1.4 Å off the site.", "At a charge of +2, DD-RSH-CAM leaves a force of 1.1 eV/Å, net of any in the perfect cell, on an atom, so that state might gain up to some tenths of an eV by relaxing.", "The remaining notes are on the crystal's structure and ground state.", "The crystal lies 17 meV per atom above another structure of this formula, one built by analogy with a form of Tm₂S₃, in space group Ia-3.", "Another structure of this formula, a measured one (COD 4030479) in space group P2_1/m, lies 7 meV per atom below the crystal.", "At its size, the gap in r²SCAN is typically 20 to 40% too narrow, by our tests, and can be under half the real one."], "on_the_method": {"known_error": "This sort of defect wasn't checked systematically, but donors' levels deeper than 0.1 eV were 0.4 eV from measured ones on average, and anion vacancies' 0.2 eV."}}, "run_times": {"this_property": ["Our DFT code, r²SCAN DFPT permittivity and Born charges with their ground state (20 atoms, 72 k-points, further k-points of its own for the field's response): 79 s on 16 vCPUs (AMD EPYC).", "Our DFT code, RPA@r²SCAN dielectric matrix at one q-point with its ground state (20 atoms, 2 k-points, 1,806 empty bands, 150 eV screening cutoff): 2.4 min on 16 vCPUs (Intel Xeon).", "Our DFT code, DD-RSH-CAM single point (20 atoms, 32 k-points): 86 s on 32 vCPUs (Intel Xeon).", "Our DFT code, r²SCAN single point (20 atoms, 24 k-points): 11 s on 4 vCPUs (Intel Xeon).", "Our DFT code, HSE06 single point (20 atoms, 32 k-points): 57 s on 32 vCPUs (Intel Xeon).", "Our DFT code, r²SCAN single point with band energies (20 atoms, 48 k-points, bands at 4 k-points): 18 s on 4 vCPUs (Intel Xeon).", "Our DFT code, r²SCAN DFPT Γ-point phonons, permittivity and Born charges with their ground state (20 atoms, 72 k-points, further k-points of its own for the field's response): 2.7 min on 16 vCPUs (AMD EPYC).", "pydefect, finite-size charge corrections, 15 runs: 2 to 5 s each on 4 vCPUs, summing to 44 s.", "Its runs, timed or not, include those on the perfect crystal, and the semilocal search for the defect's structures."]}}